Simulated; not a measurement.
{"material": "amorphous InPO₄ on GaN", "family": "amorphous insulators on GaN and silicon carbide", "design": {"channel": "GaN", "host": "P", "guest": "In", "share": 0.5, "nitrogen": 0}, "what": "one periodic stack of amorphous InPO₄ and GaN(0001), with two interfaces", "formula": "Ga120In20H18N120O89P20", "method": "Quenched from the melt with the learned potential PET-MAD, and partly relaxed in r²SCAN with the channel's inner planes held. The barriers use this stack's line-up, HSE06 edges for the channel, and dielectric-dependent PBE0 edges for the vibrating glass. The channel is two mirrored halves, whose backs are capped with hydrogen and face each other across a gap.", "check_against_measurements": {"summary": "Barriers for holes were compared with 18 photoemission values from three groups, mostly of simple oxides on GaN. A change of insulator within one group's values was 0.63 eV off, against 1.03 eV for predicting no change, but among the metal oxides alone it was hardly better than predicting no change. Barriers for electrons failed the same check (1.6 eV off, no better than no change), and oxynitrides, the interface's own dipole and the other properties are unchecked.", "properties": {"barrier for holes": {"bar": "missed, with an error in a change of 0.63 eV, where 0.5 was allowed and predicting no change gives 1.03", "least_change_taken_as_resolved": "0.65 eV"}}, "failed": {"barrier for electrons": "an error in a change of 1.63 eV, against a bar of 0.50 and 1.60 for predicting no change"}}, "known_limit": "Against 12 measured cases on GaN and SiC, ten of this method's conduction edges were within about 0.8 eV, as often high as low. MgO's was about 3 eV too low, and that of an oxide of Al and Ti 1.5 eV too high. So a change in the barrier for electrons between insulators was no better than predicting none.", "caveats": ["By our own rule, a cell is partly crystallised if its cations' strongest Bragg peak is over half a perfect crystal's. Glassy ones have 0.15 to 0.4 of it, and some lie between.", "The hybrid's gaps of these glasses can miss those of real films by about 2 eV either way. Silica's is 9.9 eV against a measured 8.9 (Afanas'ev and Stesmans, 2000), and MgO's barriers on GaN are 2.3 eV for holes and 0.1 for electrons, against a measured 1.2 and 2.8 (Supardan and colleagues, 2019)."], "quench_ps": 13.8, "partly_crystallised": false, "strongest_bragg_peak_of_the_cations": 0.192, "barriers_ev": {"electrons": 0.705, "holes": 2.135}, "r2scan_gap_at_one_k_point_ev": 0.277, "largest_force_left_ev_angstrom": 0.086, "structure_from_learned_potential": {"lattice_angstrom": [[9.567, 5.524, 0.0], [-9.567, 5.524, 0.0], [0.0, 0.0, 50.045]], "sites_fractional": [["Ga", 0.9961, 0.4937, 0.5588], ["Ga", 0.1609, 0.8258, 0.5596], ["Ga", 0.9968, 0.9955, 0.5619], ["Ga", 0.1672, 0.3335, 0.5635], ["Ga", 0.3319, 0.6661, 0.5574], ["Ga", 0.3219, 0.1542, 0.5609], ["Ga", 0.4931, 0.4864, 0.5598], ["Ga", 0.654, 0.8239, 0.5608], ["Ga", 0.4931, 0.9898, 0.5644], ["Ga", 0.6581, 0.3219, 0.5622], ["Ga", 0.8241, 0.6572, 0.561], ["Ga", 0.8316, 0.1585, 0.5604], ["N", 0.1601, 0.6615, 0.5459], ["N", 0.3292, 0.9896, 0.5485], ["N", 0.1597, 0.1643, 0.5482], ["N", 0.3305, 0.4965, 0.5482], ["N", 0.495, 0.8334, 0.5465], ["N", 0.493, 0.3204, 0.5474], ["N", 0.6594, 0.6577, 0.5477], ["N", 0.8273, 0.9888, 0.5483], ["N", 0.6614, 0.1567, 0.5492], ["N", 0.8258, 0.4907, 0.5487], ["N", 0.9943, 0.8267, 0.5488], ["N", 0.9986, 0.3278, 0.5482], ["Ga", 0.1658, 0.6666, 0.5078], ["Ga", 0.3341, 0.9988, 0.5094], ["Ga", 0.1658, 0.1668, 0.5094], ["Ga", 0.3326, 0.4986, 0.5089], ["Ga", 0.5002, 0.835, 0.5084], ["Ga", 0.4995, 0.3313, 0.5089], ["Ga", 0.6657, 0.6658, 0.509], ["Ga", 0.8327, 0.9982, 0.5093], ["Ga", 0.6653, 0.1648, 0.5098], ["Ga", 0.8317, 0.4984, 0.5092], ["Ga", 0.9992, 0.8329, 0.5092], ["Ga", 0.0005, 0.3322, 0.5091], ["N", 0.0, 0.5, 0.496], ["N", 0.1667, 0.8333, 0.496], ["N", 0.0, 0.0, 0.496], ["N", 0.1667, 0.3333, 0.496], ["N", 0.3333, 0.6667, 0.496], ["N", 0.3333, 0.1667, 0.496], ["N", 0.5, 0.5, 0.496], ["N", 0.6667, 0.8333, 0.496], ["N", 0.5, 0.0, 0.496], ["N", 0.6667, 0.3333, 0.496], ["N", 0.8333, 0.6667, 0.496], ["N", 0.8333, 0.1667, 0.496], ["Ga", 0.0, 0.5, 0.4569], ["Ga", 0.1667, 0.8333, 0.4569], ["Ga", 0.0, 0.0, 0.4569], ["Ga", 0.1667, 0.3333, 0.4569], ["Ga", 0.3333, 0.6667, 0.4569], ["Ga", 0.3333, 0.1667, 0.4569], ["Ga", 0.5, 0.5, 0.4569], ["Ga", 0.6667, 0.8333, 0.4569], ["Ga", 0.5, 0.0, 0.4569], ["Ga", 0.6667, 0.3333, 0.4569], ["Ga", 0.8333, 0.6667, 0.4569], ["Ga", 0.8333, 0.1667, 0.4569], ["N", 0.1667, 0.6667, 0.4441], ["N", 0.3333, 1.0, 0.4441], ["N", 0.1667, 0.1667, 0.4441], ["N", 0.3333, 0.5, 0.4441], ["N", 0.5, 0.8333, 0.4441], ["N", 0.5, 0.3333, 0.4441], ["N", 0.6667, 0.6667, 0.4441], ["N", 0.8333, 1.0, 0.4441], ["N", 0.6667, 0.1667, 0.4441], ["N", 0.8333, 0.5, 0.4441], ["N", 0.0, 0.8333, 0.4441], ["N", 1.0, 0.3333, 0.4441], ["Ga", 0.1667, 0.6667, 0.405], ["Ga", 0.3333, 1.0, 0.405], ["Ga", 0.1667, 0.1667, 0.405], ["Ga", 0.3333, 0.5, 0.405], ["Ga", 0.5, 0.8333, 0.405], ["Ga", 0.5, 0.3333, 0.405], ["Ga", 0.6667, 0.6667, 0.405], ["Ga", 0.8333, 1.0, 0.405], ["Ga", 0.6667, 0.1667, 0.405], ["Ga", 0.8333, 0.5, 0.405], ["Ga", 0.0, 0.8333, 0.405], ["Ga", 1.0, 0.3333, 0.405], ["N", 0.0, 0.5, 0.3922], ["N", 0.1667, 0.8333, 0.3922], ["N", 0.0, 0.0, 0.3922], ["N", 0.1667, 0.3333, 0.3922], ["N", 0.3333, 0.6667, 0.3922], ["N", 0.3333, 0.1667, 0.3922], ["N", 0.5, 0.5, 0.3922], ["N", 0.6667, 0.8333, 0.3922], ["N", 0.5, 0.0, 0.3922], ["N", 0.6667, 0.3333, 0.3922], ["N", 0.8333, 0.6667, 0.3922], ["N", 0.8333, 0.1667, 0.3922], ["Ga", 0.0, 0.5, 0.3531], ["Ga", 0.1667, 0.8333, 0.3531], ["Ga", 0.0, 0.0, 0.3531], ["Ga", 0.1667, 0.3333, 0.3531], ["Ga", 0.3333, 0.6667, 0.3531], ["Ga", 0.3333, 0.1667, 0.3531], ["Ga", 0.5, 0.5, 0.3531], ["Ga", 0.6667, 0.8333, 0.3531], ["Ga", 0.5, 0.0, 0.3531], ["Ga", 0.6667, 0.3333, 0.3531], ["Ga", 0.8333, 0.6667, 0.3531], ["Ga", 0.8333, 0.1667, 0.3531], ["N", 0.1667, 0.6667, 0.3403], ["N", 0.3333, 1.0, 0.3403], ["N", 0.1667, 0.1667, 0.3403], ["N", 0.3333, 0.5, 0.3403], ["N", 0.5, 0.8333, 0.3403], ["N", 0.5, 0.3333, 0.3403], ["N", 0.6667, 0.6667, 0.3403], ["N", 0.8333, 1.0, 0.3403], ["N", 0.6667, 0.1667, 0.3403], ["N", 0.8333, 0.5, 0.3403], ["N", 0.0, 0.8333, 0.3403], ["N", 1.0, 0.3333, 0.3403], ["H", 0.3333, 1.0, 0.3199], ["H", 0.1667, 0.1667, 0.3199], ["H", 0.3333, 0.5, 0.3199], ["H", 0.5, 0.8333, 0.3199], ["H", 0.6667, 0.6667, 0.3199], ["H", 0.6667, 0.1667, 0.3199], ["H", 0.8333, 0.5, 0.3199], ["H", 0.0, 0.8333, 0.3199], ["H", 1.0, 0.3333, 0.3199], ["Ga", 0.0031, 0.5027, 0.9975], ["Ga", 0.1697, 0.8369, 0.9978], ["Ga", 0.9988, 0.0001, 0.0028], ["Ga", 0.1646, 0.3345, 0.0013], ["Ga", 0.3344, 0.6663, 0.002], ["Ga", 0.3383, 0.1693, 0.0004], ["Ga", 0.4988, 0.5002, 0.0018], ["Ga", 0.669, 0.836, 0.0021], ["Ga", 0.5066, 0.0046, 0.9996], ["Ga", 0.6733, 0.336, 0.9989], ["Ga", 0.8365, 0.6707, 0.9991], ["Ga", 0.839, 0.1666, 1.0], ["N", 0.1687, 0.6704, 0.0119], ["N", 0.3384, 0.0022, 0.0123], ["N", 0.1682, 0.1677, 0.0124], ["N", 0.3337, 0.4989, 0.0145], ["N", 0.5015, 0.8353, 0.0127], ["N", 0.5053, 0.3362, 0.0124], ["N", 0.6667, 0.6659, 0.0127], ["N", 0.8342, 0.0001, 0.0147], ["N", 0.6718, 0.1703, 0.0127], ["N", 0.836, 0.5051, 0.0118], ["N", 0.0025, 0.8338, 0.0131], ["N", 0.0025, 0.3381, 0.0135], ["Ga", 0.1657, 0.6668, 0.0511], ["Ga", 0.3338, 0.9995, 0.0513], ["Ga", 0.1672, 0.1672, 0.0519], ["Ga", 0.3332, 0.4996, 0.0527], ["Ga", 0.5002, 0.8341, 0.0519], ["Ga", 0.5014, 0.3335, 0.0517], ["Ga", 0.6673, 0.6664, 0.0519], ["Ga", 0.8336, 0.0009, 0.0528], ["Ga", 0.6676, 0.1675, 0.0515], ["Ga", 0.8341, 0.5007, 0.051], ["Ga", 0.0005, 0.8325, 0.0518], ["Ga", 0.0001, 0.3345, 0.0518], ["N", 0.0, 0.5, 0.0647], ["N", 0.1667, 0.8333, 0.0647], ["N", 0.0, 0.0, 0.0647], ["N", 0.1667, 0.3333, 0.0647], ["N", 0.3333, 0.6667, 0.0647], ["N", 0.3333, 0.1667, 0.0647], ["N", 0.5, 0.5, 0.0647], ["N", 0.6667, 0.8333, 0.0647], ["N", 0.5, 0.0, 0.0647], ["N", 0.6667, 0.3333, 0.0647], ["N", 0.8333, 0.6667, 0.0647], ["N", 0.8333, 0.1667, 0.0647], ["Ga", 0.0, 0.5, 0.1038], ["Ga", 0.1667, 0.8333, 0.1038], ["Ga", 0.0, 0.0, 0.1038], ["Ga", 0.1667, 0.3333, 0.1038], ["Ga", 0.3333, 0.6667, 0.1038], ["Ga", 0.3333, 0.1667, 0.1038], ["Ga", 0.5, 0.5, 0.1038], ["Ga", 0.6667, 0.8333, 0.1038], ["Ga", 0.5, 0.0, 0.1038], ["Ga", 0.6667, 0.3333, 0.1038], ["Ga", 0.8333, 0.6667, 0.1038], ["Ga", 0.8333, 0.1667, 0.1038], ["N", 0.1667, 0.6667, 0.1166], ["N", 0.3333, 1.0, 0.1166], ["N", 0.1667, 0.1667, 0.1166], ["N", 0.3333, 0.5, 0.1166], ["N", 0.5, 0.8333, 0.1166], ["N", 0.5, 0.3333, 0.1166], ["N", 0.6667, 0.6667, 0.1166], ["N", 0.8333, 1.0, 0.1166], ["N", 0.6667, 0.1667, 0.1166], ["N", 0.8333, 0.5, 0.1166], ["N", 0.0, 0.8333, 0.1166], ["N", 1.0, 0.3333, 0.1166], ["Ga", 0.1667, 0.6667, 0.1557], ["Ga", 0.3333, 1.0, 0.1557], ["Ga", 0.1667, 0.1667, 0.1557], ["Ga", 0.3333, 0.5, 0.1557], ["Ga", 0.5, 0.8333, 0.1557], ["Ga", 0.5, 0.3333, 0.1557], ["Ga", 0.6667, 0.6667, 0.1557], ["Ga", 0.8333, 1.0, 0.1557], ["Ga", 0.6667, 0.1667, 0.1557], ["Ga", 0.8333, 0.5, 0.1557], ["Ga", 0.0, 0.8333, 0.1557], ["Ga", 1.0, 0.3333, 0.1557], ["N", 0.0, 0.5, 0.1685], ["N", 0.1667, 0.8333, 0.1685], ["N", 0.0, 0.0, 0.1685], ["N", 0.1667, 0.3333, 0.1685], ["N", 0.3333, 0.6667, 0.1685], ["N", 0.3333, 0.1667, 0.1685], ["N", 0.5, 0.5, 0.1685], ["N", 0.6667, 0.8333, 0.1685], ["N", 0.5, 0.0, 0.1685], ["N", 0.6667, 0.3333, 0.1685], ["N", 0.8333, 0.6667, 0.1685], ["N", 0.8333, 0.1667, 0.1685], ["Ga", 0.0, 0.5, 0.2076], ["Ga", 0.1667, 0.8333, 0.2076], ["Ga", 0.0, 0.0, 0.2076], ["Ga", 0.1667, 0.3333, 0.2076], ["Ga", 0.3333, 0.6667, 0.2076], ["Ga", 0.3333, 0.1667, 0.2076], ["Ga", 0.5, 0.5, 0.2076], ["Ga", 0.6667, 0.8333, 0.2076], ["Ga", 0.5, 0.0, 0.2076], ["Ga", 0.6667, 0.3333, 0.2076], ["Ga", 0.8333, 0.6667, 0.2076], ["Ga", 0.8333, 0.1667, 0.2076], ["N", 0.1667, 0.6667, 0.2204], ["N", 0.3333, 1.0, 0.2204], ["N", 0.1667, 0.1667, 0.2204], ["N", 0.3333, 0.5, 0.2204], ["N", 0.5, 0.8333, 0.2204], ["N", 0.5, 0.3333, 0.2204], ["N", 0.6667, 0.6667, 0.2204], ["N", 0.8333, 1.0, 0.2204], ["N", 0.6667, 0.1667, 0.2204], ["N", 0.8333, 0.5, 0.2204], ["N", 0.0, 0.8333, 0.2204], ["N", 1.0, 0.3333, 0.2204], ["H", 0.3333, 1.0, 0.2408], ["H", 0.1667, 0.1667, 0.2408], ["H", 0.3333, 0.5, 0.2408], ["H", 0.5, 0.8333, 0.2408], ["H", 0.6667, 0.6667, 0.2408], ["H", 0.6667, 0.1667, 0.2408], ["H", 0.8333, 0.5, 0.2408], ["H", 0.0, 0.8333, 0.2408], ["H", 1.0, 0.3333, 0.2408], ["O", 0.8185, 0.771, 0.8437], ["P", 0.1544, 0.6537, 0.6068], ["In", 0.6794, 0.1425, 0.6179], ["O", 0.2969, 0.6917, 0.5929], ["In", 0.454, 0.2677, 0.6157], ["In", 0.861, 0.3166, 0.9443], ["O", 0.6543, 0.6083, 0.7887], ["O", 0.1956, 0.6522, 0.6355], ["O", 0.9594, 0.093, 0.7078], ["In", 0.8923, 0.0794, 0.9079], ["P", 0.7459, 0.8573, 0.8556], ["O", 0.884, 0.5441, 0.8378], ["O", 0.9795, 0.976, 0.9647], ["O", 0.4972, 0.9766, 0.6026], ["O", 0.3076, 0.1325, 0.8749], ["O", 0.0189, 0.3014, 0.7392], ["O", 0.6368, 0.3659, 0.902], ["O", 0.0048, 0.9944, 0.599], ["O", 0.1989, 0.3677, 0.9642], ["P", 0.2489, 0.2023, 0.8933], ["In", 0.1812, 0.0182, 0.9441], ["O", 0.3543, 0.6358, 0.966], ["P", 0.7643, 0.929, 0.7718], ["In", 0.0714, 0.472, 0.7129], ["O", 0.3461, 0.1824, 0.9638], ["O", 0.7575, 0.2469, 0.6518], ["O", 0.0147, 0.3458, 0.6428], ["O", 0.3465, 0.7583, 0.8407], ["O", 0.6325, 0.3438, 0.8143], ["O", 0.6177, 0.9025, 0.778], ["P", 0.1485, 0.7064, 0.8009], ["O", 0.1062, 0.8444, 0.7418], ["O", 0.8678, 0.6791, 0.7627], ["O", 0.1169, 0.0831, 0.9093], ["In", 0.9842, 0.7403, 0.8579], ["O", 0.2515, 0.6695, 0.7162], ["P", 0.3134, 0.2291, 0.6723], ["O", 0.4633, 0.4849, 0.9627], ["O", 0.838, 0.8794, 0.9238], ["O", 0.7081, 0.8506, 0.9657], ["In", 0.9648, 0.8142, 0.619], ["O", 0.8422, 0.1497, 0.5968], ["O", 0.9148, 0.0569, 0.6521], ["O", 0.83, 0.0582, 0.7518], ["In", 0.5201, 0.3339, 0.9402], ["O", 0.02, 0.4384, 0.8588], ["O", 0.0839, 0.1105, 0.7491], ["In", 0.0815, 0.9886, 0.7155], ["O", 0.7093, 0.1028, 0.9213], ["O", 0.2248, 0.0838, 0.685], ["O", 0.9189, 0.3816, 0.6862], ["O", 0.7603, 0.8459, 0.6786], ["O", 0.165, 0.7644, 0.8739], ["O", 0.2442, 0.5129, 0.6821], ["O", 0.877, 0.168, 0.9654], ["P", 0.8383, 0.7533, 0.6808], ["P", 0.6736, 0.5151, 0.8904], ["O", 0.1757, 0.8557, 0.9619], ["P", 0.6736, 0.242, 0.8258], ["O", 0.2986, 0.7728, 0.7926], ["O", 0.8058, 0.6546, 0.5977], ["O", 0.475, 0.0797, 0.9231], ["In", 0.6934, 0.5502, 0.8251], ["In", 0.504, 0.8808, 0.8118], ["O", 0.6008, 0.5605, 0.9117], ["O", 0.3775, 0.3349, 0.6957], ["O", 0.2957, 0.1165, 0.5961], ["In", 0.5403, 0.5294, 0.7016], ["O", 0.9651, 0.5753, 0.73], ["O", 0.8617, 0.9889, 0.8695], ["O", 0.9017, 0.7898, 0.7085], ["In", 0.2361, 0.4616, 0.6407], ["O", 0.3554, 0.2846, 0.9147], ["P", 0.9805, 0.1485, 0.7362], ["O", 0.3919, 0.7798, 0.6727], ["In", 0.6166, 0.6346, 0.6145], ["In", 0.0167, 0.1739, 0.619], ["O", 0.4895, 0.4495, 0.5963], ["In", 0.151, 0.4413, 0.891], ["P", 0.8354, 0.8501, 0.9536], ["O", 0.1789, 0.344, 0.6005], ["O", 0.996, 0.5005, 0.9618], ["P", 0.3453, 0.6657, 0.6933], ["O", 0.8326, 0.7146, 0.9619], ["O", 0.6704, 0.8848, 0.8336], ["O", 0.7248, 0.7924, 0.7521], ["O", 0.5061, 0.8579, 0.9251], ["O", 0.6519, 0.9505, 0.6467], ["O", 0.1999, 0.2898, 0.8781], ["O", 0.7742, 0.8237, 0.6309], ["P", 0.3124, 0.7842, 0.8687], ["O", 0.0344, 0.5194, 0.5955], ["O", 0.0615, 0.6534, 0.7745], ["P", 0.006, 0.6949, 0.7485], ["O", 0.4263, 0.9276, 0.8776], ["O", 0.7178, 0.6027, 0.6782], ["O", 0.3259, 0.5107, 0.9238], ["O", 0.5771, 0.7717, 0.5939], ["O", 0.5548, 0.0166, 0.9638], ["O", 0.6301, 0.5424, 0.7397], ["P", 0.9611, 0.4605, 0.8335], ["P", 0.714, 0.6512, 0.7602], ["O", 0.663, 0.2301, 0.8563], ["O", 0.4491, 0.6073, 0.639], ["O", 0.6008, 0.1027, 0.8123], ["O", 0.2269, 0.2657, 0.653], ["O", 0.68, 0.3383, 0.9616], ["O", 0.9808, 0.2947, 0.9118], ["O", 0.8587, 0.9332, 0.7927], ["O", 0.9558, 0.7967, 0.6605], ["O", 0.6028, 0.4893, 0.8626], ["O", 0.1282, 0.7794, 0.5998], ["In", 0.5048, 0.6903, 0.9068], ["O", 0.3094, 0.6604, 0.8865], ["P", 0.5595, 0.0084, 0.9334], ["P", 0.7742, 0.9266, 0.6515], ["P", 0.3304, 0.4974, 0.9544], ["O", 0.6374, 0.2893, 0.5988], ["O", 0.437, 0.2364, 0.6562], ["O", 0.4722, 0.6652, 0.7067], ["P", 0.9018, 0.381, 0.6556], ["In", 0.4536, 0.7967, 0.6285], ["O", 0.6393, 0.7613, 0.8761], ["In", 0.5006, 0.1462, 0.883], ["O", 0.8321, 0.6144, 0.8888], ["O", 0.1016, 0.7833, 0.8191], ["O", 0.0868, 0.547, 0.8139], ["O", 0.9103, 0.5093, 0.6444], ["O", 0.8467, 0.3183, 0.8208]]}, "structure_after_r2scan": {"lattice_angstrom": [[9.567, 5.524, 0.0], [-9.567, 5.524, 0.0], [0.0, 0.0, 50.045]], "sites_fractional": [["Ga", 0.9983, 0.4964, 0.5586], ["Ga", 0.1625, 0.8286, 0.5595], ["Ga", 0.9984, 0.9981, 0.562], ["Ga", 0.1697, 0.3364, 0.5631], ["Ga", 0.3329, 0.6689, 0.5572], ["Ga", 0.3246, 0.1579, 0.5613], ["Ga", 0.4957, 0.4903, 0.5598], ["Ga", 0.6568, 0.8279, 0.5605], ["Ga", 0.4966, 0.9942, 0.5641], ["Ga", 0.6597, 0.3253, 0.5621], ["Ga", 0.8268, 0.6616, 0.5611], ["Ga", 0.8332, 0.1622, 0.5601], ["N", 0.1618, 0.6645, 0.5458], ["N", 0.3311, 0.9929, 0.5488], ["N", 0.1621, 0.1665, 0.5483], ["N", 0.3327, 0.4998, 0.5481], ["N", 0.4967, 0.836, 0.5465], ["N", 0.4947, 0.3239, 0.5474], ["N", 0.6615, 0.6612, 0.5477], ["N", 0.8295, 0.9927, 0.5483], ["N", 0.6633, 0.1604, 0.549], ["N", 0.828, 0.4942, 0.5489], ["N", 0.9964, 0.8299, 0.5487], ["N", 0.0008, 0.3308, 0.548], ["Ga", 0.1659, 0.6669, 0.5077], ["Ga", 0.3343, 0.9993, 0.5095], ["Ga", 0.1661, 0.167, 0.5095], ["Ga", 0.3329, 0.499, 0.5089], ["Ga", 0.5004, 0.8354, 0.5084], ["Ga", 0.4995, 0.3316, 0.5089], ["Ga", 0.666, 0.6662, 0.509], ["Ga", 0.8331, 0.9987, 0.5093], ["Ga", 0.6655, 0.1653, 0.5097], ["Ga", 0.8318, 0.4989, 0.5093], ["Ga", 0.9994, 0.8333, 0.5092], ["Ga", 0.0008, 0.3326, 0.509], ["N", 0.0, 0.5, 0.496], ["N", 0.1667, 0.8333, 0.496], ["N", 0.0, 0.0, 0.496], ["N", 0.1667, 0.3333, 0.496], ["N", 0.3333, 0.6667, 0.496], ["N", 0.3333, 0.1667, 0.496], ["N", 0.5, 0.5, 0.496], ["N", 0.6667, 0.8333, 0.496], ["N", 0.5, 0.0, 0.496], ["N", 0.6667, 0.3333, 0.496], ["N", 0.8333, 0.6667, 0.496], ["N", 0.8333, 0.1667, 0.496], ["Ga", 0.0, 0.5, 0.4569], ["Ga", 0.1667, 0.8333, 0.4569], ["Ga", 0.0, 0.0, 0.4569], ["Ga", 0.1667, 0.3333, 0.4569], ["Ga", 0.3333, 0.6667, 0.4569], ["Ga", 0.3333, 0.1667, 0.4569], ["Ga", 0.5, 0.5, 0.4569], ["Ga", 0.6667, 0.8333, 0.4569], ["Ga", 0.5, 0.0, 0.4569], ["Ga", 0.6667, 0.3333, 0.4569], ["Ga", 0.8333, 0.6667, 0.4569], ["Ga", 0.8333, 0.1667, 0.4569], ["N", 0.1667, 0.6667, 0.4441], ["N", 0.3333, 1.0, 0.4441], ["N", 0.1667, 0.1667, 0.4441], ["N", 0.3333, 0.5, 0.4441], ["N", 0.5, 0.8333, 0.4441], ["N", 0.5, 0.3333, 0.4441], ["N", 0.6667, 0.6667, 0.4441], ["N", 0.8333, 1.0, 0.4441], ["N", 0.6667, 0.1667, 0.4441], ["N", 0.8333, 0.5, 0.4441], ["N", 0.0, 0.8333, 0.4441], ["N", 1.0, 0.3333, 0.4441], ["Ga", 0.1667, 0.6667, 0.405], ["Ga", 0.3333, 1.0, 0.405], ["Ga", 0.1667, 0.1667, 0.405], ["Ga", 0.3333, 0.5, 0.405], ["Ga", 0.5, 0.8333, 0.405], ["Ga", 0.5, 0.3333, 0.405], ["Ga", 0.6667, 0.6667, 0.405], ["Ga", 0.8333, 1.0, 0.405], ["Ga", 0.6667, 0.1667, 0.405], ["Ga", 0.8333, 0.5, 0.405], ["Ga", 0.0, 0.8333, 0.405], ["Ga", 1.0, 0.3333, 0.405], ["N", 0.0, 0.5, 0.3922], ["N", 0.1667, 0.8333, 0.3922], ["N", 0.0, 0.0, 0.3922], ["N", 0.1667, 0.3333, 0.3922], ["N", 0.3333, 0.6667, 0.3922], ["N", 0.3333, 0.1667, 0.3922], ["N", 0.5, 0.5, 0.3922], ["N", 0.6667, 0.8333, 0.3922], ["N", 0.5, 0.0, 0.3922], ["N", 0.6667, 0.3333, 0.3922], ["N", 0.8333, 0.6667, 0.3922], ["N", 0.8333, 0.1667, 0.3922], ["Ga", 0.0, 0.5, 0.3531], ["Ga", 0.1667, 0.8333, 0.3531], ["Ga", 0.0, 0.0, 0.3531], ["Ga", 0.1667, 0.3333, 0.3531], ["Ga", 0.3333, 0.6667, 0.3531], ["Ga", 0.3333, 0.1667, 0.3531], ["Ga", 0.5, 0.5, 0.3531], ["Ga", 0.6667, 0.8333, 0.3531], ["Ga", 0.5, 0.0, 0.3531], ["Ga", 0.6667, 0.3333, 0.3531], ["Ga", 0.8333, 0.6667, 0.3531], ["Ga", 0.8333, 0.1667, 0.3531], ["N", 0.1667, 0.6667, 0.3403], ["N", 0.3333, 1.0, 0.3403], ["N", 0.1667, 0.1667, 0.3403], ["N", 0.3333, 0.5, 0.3403], ["N", 0.5, 0.8333, 0.3403], ["N", 0.5, 0.3333, 0.3403], ["N", 0.6667, 0.6667, 0.3403], ["N", 0.8333, 1.0, 0.3403], ["N", 0.6667, 0.1667, 0.3403], ["N", 0.8333, 0.5, 0.3403], ["N", 0.0, 0.8333, 0.3403], ["N", 1.0, 0.3333, 0.3403], ["H", 0.3333, 1.0, 0.3199], ["H", 0.1667, 0.1667, 0.3199], ["H", 0.3333, 0.5, 0.3199], ["H", 0.5, 0.8333, 0.3199], ["H", 0.6667, 0.6667, 0.3199], ["H", 0.6667, 0.1667, 0.3199], ["H", 0.8333, 0.5, 0.3199], ["H", 0.0, 0.8333, 0.3199], ["H", 1.0, 0.3333, 0.3199], ["Ga", 0.0043, 0.5056, 0.9978], ["Ga", 0.1711, 0.8387, 0.9981], ["Ga", 0.0022, 0.0016, 0.0021], ["Ga", 0.1669, 0.3358, 0.0015], ["Ga", 0.334, 0.6687, 0.0022], ["Ga", 0.3404, 0.1721, 0.9999], ["Ga", 0.4999, 0.5035, 0.0026], ["Ga", 0.6706, 0.8377, 0.002], ["Ga", 0.506, 0.0062, 0.0003], ["Ga", 0.6736, 0.3385, 0.9991], ["Ga", 0.8382, 0.6731, 0.999], ["Ga", 0.8388, 0.1667, 0.9974], ["N", 0.1691, 0.6717, 0.0123], ["N", 0.3392, 0.0048, 0.0125], ["N", 0.1705, 0.1696, 0.0123], ["N", 0.3341, 0.5014, 0.0146], ["N", 0.5028, 0.837, 0.0125], ["N", 0.5065, 0.3393, 0.0126], ["N", 0.6687, 0.6684, 0.0128], ["N", 0.8368, 0.0045, 0.0138], ["N", 0.674, 0.172, 0.012], ["N", 0.8373, 0.5072, 0.0119], ["N", 0.0037, 0.8352, 0.0131], ["N", 0.0011, 0.336, 0.0123], ["Ga", 0.1657, 0.6671, 0.0514], ["Ga", 0.3337, 1.0, 0.0515], ["Ga", 0.1674, 0.1672, 0.0519], ["Ga", 0.333, 0.4998, 0.053], ["Ga", 0.5003, 0.8343, 0.0521], ["Ga", 0.5014, 0.3336, 0.0519], ["Ga", 0.6678, 0.6669, 0.0521], ["Ga", 0.8342, 0.002, 0.0523], ["Ga", 0.6685, 0.1679, 0.0513], ["Ga", 0.8342, 0.5013, 0.0511], ["Ga", 0.0006, 0.8328, 0.0518], ["Ga", 0.9991, 0.3336, 0.0513], ["N", 0.0, 0.5, 0.0647], ["N", 0.1667, 0.8333, 0.0647], ["N", 0.0, 0.0, 0.0647], ["N", 0.1667, 0.3333, 0.0647], ["N", 0.3333, 0.6667, 0.0647], ["N", 0.3333, 0.1667, 0.0647], ["N", 0.5, 0.5, 0.0647], ["N", 0.6667, 0.8333, 0.0647], ["N", 0.5, 0.0, 0.0647], ["N", 0.6667, 0.3333, 0.0647], ["N", 0.8333, 0.6667, 0.0647], ["N", 0.8333, 0.1667, 0.0647], ["Ga", 0.0, 0.5, 0.1038], ["Ga", 0.1667, 0.8333, 0.1038], ["Ga", 0.0, 0.0, 0.1038], ["Ga", 0.1667, 0.3333, 0.1038], ["Ga", 0.3333, 0.6667, 0.1038], ["Ga", 0.3333, 0.1667, 0.1038], ["Ga", 0.5, 0.5, 0.1038], ["Ga", 0.6667, 0.8333, 0.1038], ["Ga", 0.5, 0.0, 0.1038], ["Ga", 0.6667, 0.3333, 0.1038], ["Ga", 0.8333, 0.6667, 0.1038], ["Ga", 0.8333, 0.1667, 0.1038], ["N", 0.1667, 0.6667, 0.1166], ["N", 0.3333, 1.0, 0.1166], ["N", 0.1667, 0.1667, 0.1166], ["N", 0.3333, 0.5, 0.1166], ["N", 0.5, 0.8333, 0.1166], ["N", 0.5, 0.3333, 0.1166], ["N", 0.6667, 0.6667, 0.1166], ["N", 0.8333, 1.0, 0.1166], ["N", 0.6667, 0.1667, 0.1166], ["N", 0.8333, 0.5, 0.1166], ["N", 0.0, 0.8333, 0.1166], ["N", 1.0, 0.3333, 0.1166], ["Ga", 0.1667, 0.6667, 0.1557], ["Ga", 0.3333, 1.0, 0.1557], ["Ga", 0.1667, 0.1667, 0.1557], ["Ga", 0.3333, 0.5, 0.1557], ["Ga", 0.5, 0.8333, 0.1557], ["Ga", 0.5, 0.3333, 0.1557], ["Ga", 0.6667, 0.6667, 0.1557], ["Ga", 0.8333, 1.0, 0.1557], ["Ga", 0.6667, 0.1667, 0.1557], ["Ga", 0.8333, 0.5, 0.1557], ["Ga", 0.0, 0.8333, 0.1557], ["Ga", 1.0, 0.3333, 0.1557], ["N", 0.0, 0.5, 0.1685], ["N", 0.1667, 0.8333, 0.1685], ["N", 0.0, 0.0, 0.1685], ["N", 0.1667, 0.3333, 0.1685], ["N", 0.3333, 0.6667, 0.1685], ["N", 0.3333, 0.1667, 0.1685], ["N", 0.5, 0.5, 0.1685], ["N", 0.6667, 0.8333, 0.1685], ["N", 0.5, 0.0, 0.1685], ["N", 0.6667, 0.3333, 0.1685], ["N", 0.8333, 0.6667, 0.1685], ["N", 0.8333, 0.1667, 0.1685], ["Ga", 0.0, 0.5, 0.2076], ["Ga", 0.1667, 0.8333, 0.2076], ["Ga", 0.0, 0.0, 0.2076], ["Ga", 0.1667, 0.3333, 0.2076], ["Ga", 0.3333, 0.6667, 0.2076], ["Ga", 0.3333, 0.1667, 0.2076], ["Ga", 0.5, 0.5, 0.2076], ["Ga", 0.6667, 0.8333, 0.2076], ["Ga", 0.5, 0.0, 0.2076], ["Ga", 0.6667, 0.3333, 0.2076], ["Ga", 0.8333, 0.6667, 0.2076], ["Ga", 0.8333, 0.1667, 0.2076], ["N", 0.1667, 0.6667, 0.2204], ["N", 0.3333, 1.0, 0.2204], ["N", 0.1667, 0.1667, 0.2204], ["N", 0.3333, 0.5, 0.2204], ["N", 0.5, 0.8333, 0.2204], ["N", 0.5, 0.3333, 0.2204], ["N", 0.6667, 0.6667, 0.2204], ["N", 0.8333, 1.0, 0.2204], ["N", 0.6667, 0.1667, 0.2204], ["N", 0.8333, 0.5, 0.2204], ["N", 0.0, 0.8333, 0.2204], ["N", 1.0, 0.3333, 0.2204], ["H", 0.3333, 1.0, 0.2408], ["H", 0.1667, 0.1667, 0.2408], ["H", 0.3333, 0.5, 0.2408], ["H", 0.5, 0.8333, 0.2408], ["H", 0.6667, 0.6667, 0.2408], ["H", 0.6667, 0.1667, 0.2408], ["H", 0.8333, 0.5, 0.2408], ["H", 0.0, 0.8333, 0.2408], ["H", 1.0, 0.3333, 0.2408], ["O", 0.8403, 0.8009, 0.8478], ["P", 0.1594, 0.6603, 0.6065], ["In", 0.6864, 0.1562, 0.6187], ["O", 0.3033, 0.7018, 0.5926], ["In", 0.4583, 0.2797, 0.6165], ["In", 0.8576, 0.3392, 0.9432], ["O", 0.6794, 0.6562, 0.7929], ["O", 0.1997, 0.66, 0.6352], ["O", 0.9735, 0.1295, 0.7093], ["In", 0.8651, 0.0863, 0.9146], ["P", 0.7536, 0.8749, 0.8592], ["O", 0.9059, 0.572, 0.8406], ["O", 0.9791, 0.9796, 0.9649], ["O", 0.5061, 0.9883, 0.6022], ["O", 0.35, 0.1677, 0.8718], ["O", 0.033, 0.3454, 0.7385], ["O", 0.6584, 0.378, 0.9045], ["O", 0.0059, 0.9997, 0.599], ["O", 0.198, 0.3669, 0.9641], ["P", 0.2691, 0.2045, 0.8922], ["In", 0.2337, 0.0205, 0.9402], ["O", 0.3414, 0.6357, 0.9658], ["P", 0.7904, 0.9822, 0.7749], ["In", 0.085, 0.515, 0.712], ["O", 0.361, 0.1927, 0.9636], ["O", 0.7666, 0.2629, 0.6525], ["O", 0.0215, 0.3617, 0.6429], ["O", 0.3606, 0.7699, 0.8411], ["O", 0.654, 0.3744, 0.8161], ["O", 0.6383, 0.9428, 0.7798], ["P", 0.166, 0.7397, 0.8027], ["O", 0.1184, 0.8878, 0.7459], ["O", 0.8814, 0.7055, 0.7654], ["O", 0.1542, 0.0654, 0.9059], ["In", 0.0056, 0.7672, 0.8614], ["O", 0.2668, 0.7132, 0.7144], ["P", 0.3348, 0.2632, 0.6743], ["O", 0.4635, 0.4966, 0.9635], ["O", 0.8369, 0.8864, 0.9243], ["O", 0.7066, 0.85, 0.9657], ["In", 0.9707, 0.8215, 0.6201], ["O", 0.8464, 0.1623, 0.5966], ["O", 0.9283, 0.0704, 0.6514], ["O", 0.848, 0.1047, 0.7534], ["In", 0.5296, 0.364, 0.9411], ["O", 0.0436, 0.4615, 0.859], ["O", 0.1033, 0.1609, 0.7504], ["In", 0.1003, 0.0319, 0.718], ["O", 0.6766, 0.1096, 0.9186], ["O", 0.2481, 0.1213, 0.6884], ["O", 0.9321, 0.4144, 0.6857], ["O", 0.7764, 0.8715, 0.6799], ["O", 0.1897, 0.7874, 0.8755], ["O", 0.257, 0.545, 0.6829], ["O", 0.8553, 0.1674, 0.9607], ["P", 0.8589, 0.7836, 0.6832], ["P", 0.6931, 0.5268, 0.8927], ["O", 0.1812, 0.8535, 0.9623], ["P", 0.6946, 0.272, 0.8274], ["O", 0.3165, 0.8095, 0.7946], ["O", 0.8115, 0.6672, 0.5978], ["O", 0.4359, 0.0529, 0.9226], ["In", 0.7128, 0.5789, 0.8278], ["In", 0.5222, 0.9084, 0.8138], ["O", 0.6127, 0.5661, 0.9141], ["O", 0.4023, 0.3751, 0.6965], ["O", 0.3024, 0.1267, 0.5967], ["In", 0.5578, 0.5708, 0.7043], ["O", 0.9888, 0.6231, 0.7309], ["O", 0.8514, 0.008, 0.8747], ["O", 0.9276, 0.8319, 0.7102], ["In", 0.2424, 0.4776, 0.6421], ["O", 0.3682, 0.2918, 0.9144], ["P", 0.9967, 0.1931, 0.7371], ["O", 0.4031, 0.8084, 0.6702], ["In", 0.6222, 0.6449, 0.6149], ["In", 0.0214, 0.1861, 0.618], ["O", 0.497, 0.4602, 0.5962], ["In", 0.1547, 0.4371, 0.8913], ["P", 0.8389, 0.8548, 0.9541], ["O", 0.1856, 0.3524, 0.6], ["O", 0.0037, 0.5098, 0.962], ["P", 0.359, 0.7015, 0.6923], ["O", 0.8335, 0.7168, 0.9617], ["O", 0.6791, 0.8954, 0.836], ["O", 0.766, 0.8462, 0.7565], ["O", 0.5037, 0.8561, 0.9274], ["O", 0.6655, 0.9669, 0.6462], ["O", 0.2013, 0.283, 0.8796], ["O", 0.7802, 0.8298, 0.6326], ["P", 0.3316, 0.7957, 0.8696], ["O", 0.0429, 0.525, 0.5949], ["O", 0.0814, 0.6907, 0.7761], ["P", 0.0237, 0.7354, 0.7508], ["O", 0.4541, 0.9384, 0.8774], ["O", 0.7395, 0.6318, 0.6831], ["O", 0.3273, 0.5118, 0.924], ["O", 0.5889, 0.7857, 0.5943], ["O", 0.5422, 0.0242, 0.9637], ["O", 0.6412, 0.5946, 0.7436], ["P", 0.9817, 0.4889, 0.8347], ["P", 0.7353, 0.6968, 0.7642], ["O", 0.6877, 0.259, 0.8579], ["O", 0.4558, 0.622, 0.6391], ["O", 0.6198, 0.132, 0.8142], ["O", 0.2432, 0.2923, 0.655], ["O", 0.6833, 0.3511, 0.9618], ["O", 0.971, 0.3043, 0.9114], ["O", 0.8865, 0.0038, 0.7967], ["O", 0.9701, 0.8176, 0.662], ["O", 0.6239, 0.5044, 0.8651], ["O", 0.1297, 0.7834, 0.5993], ["In", 0.5101, 0.694, 0.908], ["O", 0.3224, 0.6676, 0.8865], ["P", 0.5385, 0.0036, 0.9338], ["P", 0.7861, 0.9416, 0.6517], ["P", 0.3263, 0.5004, 0.9548], ["O", 0.6383, 0.2955, 0.5987], ["O", 0.4528, 0.2639, 0.6574], ["O", 0.4878, 0.7064, 0.7059], ["P", 0.9095, 0.4003, 0.6551], ["In", 0.4642, 0.8118, 0.6275], ["O", 0.6438, 0.7633, 0.8775], ["In", 0.5256, 0.1571, 0.8844], ["O", 0.8503, 0.6295, 0.8919], ["O", 0.1176, 0.8128, 0.8217], ["O", 0.1039, 0.5775, 0.8146], ["O", 0.9139, 0.5236, 0.6422], ["O", 0.867, 0.3489, 0.8214]]}, "definitions": "The barrier for holes is the channel's valence edge less the insulator's, and that for electrons is the insulator's conduction edge less the channel's. By our own rule, the glass's valence edge passes over one filled level for every 20 anions, which in oxides usually puts it 0.2 to 0.7 eV under the highest, and with nitrogen can put it further. Its conduction edge passes over up to as many empty levels that are spread over fewer than ten atoms.", "run_times": ["r²SCAN and HSE06 on the channel's crystal (4 atoms): 11 s on 16 vCPUs (Intel Xeon).", "melt, quench and vibrations of the glass with PET-MAD, 6 runs (114 atoms): 2,423 to 3,246 s each on 4 vCPUs (AMD EPYC).", "r²SCAN relaxation of the glass in the DFT code, 6 runs (114 atoms): 296 to 1,104 s each on 16 vCPUs (AMD EPYC, Intel Xeon).", "levels of the glass in the DFT code, once with HSE06 and twice with dielectric-dependent PBE0, 6 runs (114 atoms): 406 to 726 s each on 16 vCPUs (AMD EPYC, Intel Xeon).", "melt and quench of the insulator on the channel with PET-MAD, 10 runs (297 atoms): 1,198 to 2,196 s each on 16 vCPUs (AMD EPYC).", "r²SCAN relaxation of the stack in the DFT code, 10 runs (387 atoms): 437 to 771 s each on 16 vCPUs (AMD EPYC)."]}